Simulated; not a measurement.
{"formula": "Sc3Zn2Ga3", "space_group": "Cmcm", "property": "magnetic moments under pressure", "method": {"name": "r²SCAN, from cells of slightly less and more volume with the shape and atoms relaxed, at 0 K", "program": "dft", "known_error": "In our tests of r²SCAN on three strongly magnetic metals, the net moment's fall with pressure was within 12% of the measured one in two of them, but three times too small in YFe₂, and in 29 crystals whose d ln m/d ln V was 1 or more, another meta-GGA found no magnetic order in half, and typically differed by a factor of two in the rest."}, "caution": "The crystal's structure or ground state is in some doubt; see the notes after the results.", "values": {"log_moment_slope_with_log_volume": 0.44, "hydrostatic_bulk_modulus_GPa": 89.6}, "structure": {"cell": {"a": 4.146, "b": 10.136, "c": 13.697}, "sites": [["Sc", "4c", 0, 0.1458, 0.25], ["Sc", "8f", 0, 0.4193, 0.1145], ["Zn", "8f", 0, 0.2872, 0.5991], ["Ga", "4c", 0, 0.8573, 0.25], ["Ga", "8f", 0, 0.1084, 0.043]], "relaxed_in": "r²SCAN", "starting_structure": "a calculated one from the Alexandria database"}, "ground_state": {"method": "r²SCAN", "program": "dft", "energy_above_hull_meV_per_atom": 48, "magnetic_order": "ferromagnetic", "kind_of_order_is_decided_in_this_method": false}, "notes_on_the_results": {"notes": ["With 2% less and more volume (steps of 0.02 in ln V), and the shape and atoms relaxed, in the same magnetic order, the pressure changes by +1.87 and −1.71 GPa, which is a bulk modulus of 89.6 GPa. Each 1% of volume changes a by 0.30%, b by 0.37% and c by 0.33%.", "The integral of the spin density's size, which is 0.12 μB per atom, changes by −0.86% when squeezed and by +0.90% when stretched, so d ln m/d ln V is 0.44. The net moment changes by −0.005 and +0.005 μB per formula unit.", "The remaining notes are on the crystal's structure and ground state.", "The magnetic order is undecided, since the lowest states are too close to rank with confidence. DFT often gives a metal weak moments that the real one lacks, so this one's may not be real."]}, "run_times": {"this_property": ["r²SCAN relaxation in a fixed cell, 6 runs (16 atoms, 324 k-points, spin-polarised): from 69 s (2 steps) to 2.2 min (4 steps) on 16 vCPUs (Intel Xeon), summing to 9.1 min."]}}